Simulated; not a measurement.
{"formula": "BaCuCrTe3", "space_group": "P2_1/m", "property": "refractive index and optical absorption", "method": {"name": "r²SCAN+rVV10 by independent particles, moved to HSE06's gap, without excitons, local fields, phonons or spin–orbit coupling", "program": "dft", "known_error": "In our test on PbTe, whose gap spin–orbit coupling nearly closes, this method falsely made it a solar cell of 28% efficiency."}, "notes": ["Spin–orbit coupling, which is left out, may change the gap and this spectrum.", "HSE06 can open a false gap in a magnetic chalcogenide, pnictide or intermetallic compound of V, Cr, Fe, Co or Ni that is really a metal, or make a real gap far too wide: in one of our tests three times the measured one.", "The onsets share the error of HSE06's gap. In our tests on 44 magnetic insulators of 3d metals, HSE06 missed the measured gap, mostly an edge of absorption, by 0.7 eV on average, and was usually too wide.", "The remaining notes are on the crystal's structure and ground state.", "The ground state's band edges weren't searched for again with spin–orbit coupling, so its gap with that may be too wide. The ground state's two gaps alone don't show whether spin–orbit coupling has inverted the bands.", "r²SCAN+rVV10 can choose the wrong magnetic order, or give one to a crystal that really has none."], "caution": "Some of these results are doubtful; see the notes after them.", "values": {"refractive_index_at_long_wavelengths": 3.29, "electronic_permittivity": 10.8, "refractive_index_at_589_nm": 3.64, "refractive_index_at_589_nm_by_polarisation": {"nearly perpendicular to the ab plane": 3.26, "at 3° from a": 3.76, "along b": 3.89}, "birefringence_at_long_wavelengths": 0.396, "birefringence_at_589_nm": 0.626, "abbe_number": null, "onset_of_direct_absorption_at_1_per_μm_eV": 0.78, "onset_above_band_gap_eV": 0.2, "onset_of_direct_absorption_at_10_per_μm_eV": 1.65, "direct_absorption_at_589_nm_per_μm": 23, "efficiency_of_an_ideal_solar_cell_0.5_μm_thick_by_direct_absorption_percent": 15.8}, "structure": {"cell": {"a": 8.622, "b": 4.24, "c": 9.61, "beta": 105.93}, "sites": [["Ba", "2e", 0.1991, 0.25, 0.2606], ["Cu", "2e", 0.0665, 0.25, 0.5759], ["Cr", "2e", 0.6689, 0.25, 0.1496], ["Te", "2e", 0.1242, 0.25, 0.8657], ["Te", "2e", 0.5417, 0.25, 0.8551], ["Te", "2e", 0.7553, 0.25, 0.449]], "relaxed_in": "r²SCAN+rVV10", "starting_structure": "a calculated one from the Alexandria database"}, "ground_state": {"method": "r²SCAN+rVV10", "program": "dft", "energy_above_hull_meV_per_atom": 42, "magnetic_order": "antiferromagnetic", "kind_of_order_is_decided_in_this_method": false}, "notes_on_the_results": {"notes": ["Spin–orbit coupling takes much of r²SCAN+rVV10's gap, so this spectrum, which lacks it, may be far from the real one.", "Every transition is moved up by 0.40 eV, which makes the least direct gap 0.58 eV, as in HSE06. That is also its band gap.", "The transition across r²SCAN+rVV10's least direct gap is forbidden or nearly so: its Kane energy 2|p|²/m is under 0.01 eV. The first transition at that point whose mean Kane energy is 1 eV or more lies 1.92 eV higher.", "Some polarisation reaches 1 per μm at 0.69 eV, and at 1.19 eV all of them do, a spread of 0.50 eV. The first polarisation lies along b and the last at 35° from c, 90° apart.", "Up to 8 eV, the mean ε₂, smoothed by 0.1 eV, has peaks of 8.4 at 2.2 eV, 9.8 at 4.2 eV and 10 at 5.3 eV.", "Light of 589 nm lies above the direct gap, so the index there is the real part of a complex one, which we haven't tested and which can change fast with the wavelength. The mean index doesn't rise from 656 nm to 486, where it is 3.54 and 3.13, so it has no Abbe number.", "Sunlight (AM1.5G) offers 63.2 mA/cm² above the band gap of 0.58 eV, of which a film 500 nm thick on a mirror, with no reflection at its front, absorbs 55.1. With only the radiative loss of a perfect absorber with that gap, a film's efficiency would be 15.8%. That is as uncertain as the absorption near the edge.", "The shift exceeds the gap that it corrects, so the strength of the absorption near the edge is uncertain. Where that absorption is strong, the index is uncertain too, even at long wavelengths. In a magnet one shift for all transitions is crude, and those within an ion's own shell, which colour many such crystals, are missing. If p, d or f levels of Te form a band edge, spin–orbit coupling mixes them, which can brighten a weak or forbidden transition, though not one that parity forbids, and can shrink the spread between polarisations.", "The remaining notes are on the crystal's structure and ground state.", "The magnetic order is undecided, since the lowest states are too close to rank with confidence.", "Calculated moments can open a gap as narrow as this crystal's in one that is really a metal, as r²SCAN's do in TaSe₂, though a real gap may also be wider."]}, "run_times": {"this_property": ["HSE06 single point with band energies, 3 runs (24 atoms, 15 k-points, spin-polarised): from 76 s (bands at 7 k-points) to 90 s (bands at 8 k-points) on 32 vCPUs, summing to 4.0 min.", "PBEsol+U single point, 6 runs (24 atoms, 6 k-points, spin-polarised): 20 to 45 s each on 4 vCPUs (AMD EPYC), summing to 3.4 min.", "PBEsol+U search for the lowest filling of the orbitals (24 atoms, 6 k-points, spin-polarised, light settings): 31 s on 4 vCPUs (AMD EPYC).", "r²SCAN+rVV10 single point with independent-particle optics (24 atoms, 140 k-points, 70-point k-mesh for the optics, 342 bands, k·p interpolation between the k-points, spin-polarised): 4.0 min on 16 vCPUs (AMD EPYC).", "r²SCAN+rVV10 single point with independent-particle optics (24 atoms, 140 k-points, 1 k-point for the optics, 71 empty bands, spin-polarised): 2.5 min on 16 vCPUs (AMD EPYC).", "Together these used 4.2 vCPU-hours."]}}